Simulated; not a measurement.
{"formula": "Cu2NiSnO4", "space_group": "P2/m", "property": "band gap", "method": {"name": "HSE06, without phonons or spin–orbit coupling, but for the values that name the coupling", "program": "dft", "known_error": "In our tests on 44 magnetic insulators of 3d metals, HSE06 missed the measured gap, mostly an edge of absorption, by 0.7 eV on average, and was usually too wide."}, "notes": ["Whether the gap is direct is judged in the zone of the magnetic cell, which is twice as large as the crystal's primitive cell and folds its bands.", "That is with the moments along c, and is only an estimate, since a magnet's band edges may be other states in the two methods.", "The remaining notes are on the crystal's structure and ground state.", "r²SCAN binds monovalent Cu in oxides too weakly against divalent Cu and the metal, by about 0.1 eV for each Cu atom in our test against measurement. So it makes Cu₂O unstable against CuO and Cu, though the real one is stable.", "r²SCAN+U can choose the wrong magnetic order, or give one to a crystal that really has none."], "structure": {"cell": {"a": 5.346, "b": 3.16, "c": 6.049, "beta": 107.85}, "sites": [["Cu", "1a", 0, 0, 0], ["Cu", "1e", 0.5, 0.5, 0], ["Ni", "1f", 0, 0.5, 0.5], ["Sn", "1g", 0.5, 0, 0.5], ["O", "2m", 0.1095, 0, 0.3205], ["O", "2n", 0.3986, 0.5, 0.6823]], "relaxed_in": "r²SCAN+U (U = 2.4 eV on Ni)", "starting_structure": "a calculated one from the Materials Project"}, "values": {"band_gap_eV": 2.02, "gap_type": "indirect", "least_direct_gap_eV": 2.09, "band_gap_with_spin_orbit_eV": 2.01, "sizes_of_the_largest_moments_within_atomic_spheres_μB": {"Ni": 1.71}}, "ground_state": {"method": "r²SCAN+U", "program": "dft", "energy_above_hull_meV_per_atom": 20, "band_gap_eV": 0.94, "band_gap_with_spin_orbit_eV": 0.94, "magnetic_order": "antiferromagnetic"}, "notes_on_the_results": {"notes": ["The gap with spin–orbit coupling is HSE06's, less the 0.01 eV that the coupling takes from the gap in r²SCAN+U on this structure."]}, "run_times": {"this_property": ["HSE06 single point with band energies, 2 runs (16 atoms, 36 k-points, spin-polarised): 52 s (bands at 7 k-points) and 61 s (bands at 1 k-point) on 16 vCPUs (AMD EPYC)."]}}